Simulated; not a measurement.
{"formula": "Ba3Sr5", "space_group": "Cmmm", "property": "electron–phonon coupling and superconductivity", "method": {"name": "An attempt at harmonic phonons and their coupling to the electrons by linear response in r²SCAN, without spin–orbit coupling, and then at the isotropic Eliashberg equations, with an assumed μ* of 0.13, the conventional value (arXiv:cond-mat/9604124), which we take at the phonons' root mean square energy", "program": "dft", "known_error": "In our tests on 39 superconductors it gave 0.3 to 5.5 times the measured transition temperature, and typically 1.3 times, on 20 its λ was typically 1.5 times the value inferred from experiment, and a few metals that hardly superconduct, or don't, got transitions of up to 12 K."}, "caution": "Some of these results are doubtful; see the notes after them.", "structure": {"cell": {"a": 10.011, "b": 13.828, "c": 6.871}, "sites": [["Ba", "2a", 0, 0, 0], ["Ba", "4j", 0, 0.2527, 0.5], ["Sr", "2b", 0.5, 0, 0], ["Sr", "4e", 0.25, 0.25, 0], ["Sr", "4h", 0.2478, 0, 0.5]], "relaxed_in": "r²SCAN", "starting_structure": "a calculated one from the Alexandria database"}, "values": {"electron_phonon_coupling_lambda": null, "superconducting_temperature_K": null}, "ground_state": {"method": "r²SCAN", "program": "dft", "energy_above_hull_meV_per_atom": 20, "magnetic_order": "antiferromagnetic"}, "notes_on_the_results": {"notes": ["No value is given. The ground state has moments, which a run in PBEsol didn't keep, and this calculation is of the crystal without them.", "The run's numbers follow all the same. They may be far off.", "The DFT code relaxed the crystal again in r²SCAN, where its volume is 0.6% smaller and its cell's proportions change by 4%. Linear response gave its harmonic phonons and their coupling to the electrons, on a mesh that stands for a supercell 12 Å wide. The electrons' smearing of 0.4 eV, with which the phonons were calculated, can hide a weak charge-density wave. For the sums over the Fermi surface, the phonons and their coupling were interpolated onto a much denser mesh.", "Coupling: λ = 0.21, with 1.03 states per eV per atom at r²SCAN's Fermi level. The phonons that couple have a logarithmic mean of 4.5 meV and a root mean square of 5.8 meV, so λ⟨ω²⟩ = 7 meV². That product goes inversely as the mass of the atoms that move, so it weighs light atoms most, and compares the strength of scattering only between crystals of like masses. The highest phonon is 11.8 meV.", "Phonons under 4.3 meV give half of λ. By wavevector, the 43% of the zone that couples most strongly gives half. The three lowest of the 24 branches give 44%. By the atoms that move, Ba gives 0.10 and Sr gives 0.11.", "Transition: the isotropic Eliashberg equations give none down to 0.1 K with an assumed repulsion of μ* = 0.13, or even 0.10.", "The coupling makes the electrons 1 + λ = 1.21 times as heavy, and with that their heat capacity over the temperature is γ = 23.50 mJ/(mol K²) per formula unit. The bands alone give a plasma energy of E = 2.1 eV and a Fermi speed of v = 0.30 × 10⁶ m/s, in the mean over directions. With no isotropic transition, no gap, penetration depth or coherence length is given.", "With an eighth of the points on the mesh for the Fermi surface, λ comes out 2% higher. The full mesh's density of states is within 3% of the converged one. The phonons' own mesh wasn't refined. At q = (0, 0, 0.5), q = (0, 1, 0.5) and q = (0.5, 0.5, 0) in the reciprocal axes of the cell that is given, where a distortion would double the primitive cell, the phonons are merely interpolated, so an instability there could be missed.", "The remaining notes are on the crystal's structure and ground state.", "Only some starts reach its moments, and DFT often gives such a metal moments that the real one lacks, so this one's may not be real."]}, "run_times": {"this_property": ["r²SCAN single point (8 atoms, 24 k-points): 9 s on 4 vCPUs (Intel Xeon).", "r²SCAN relaxation, 2 runs (8 atoms): 5 s (192 k-points, 2 steps) and 13 s (90 k-points, 5 steps) on 16 vCPUs.", "r²SCAN DFPT electron–phonon coupling with its ground state, Boltzmann resistivity and Eliashberg equations (8 atoms, 108 k-points, 4-point q-mesh, 2,048-point fine k- and q-mesh): 94 min on 60 vCPUs (Intel Xeon).", "Together these used 94 vCPU-hours."]}}